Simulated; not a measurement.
{"formula": "PbUTe2O8", "space_group": "P2_1/c", "property": "orbital make-up of the electronic states", "method": {"name": "r²SCAN+rVV10, with Löwdin's projections of the states", "program": "our DFT code", "known_error": "In our tests on 61 crystals, our DFT code and VASP agreed within 0.05 eV on a centre and 1 point on a share nine times in ten, but another choice of orbitals often changes a share by 10 to 60% of itself, and typically moves a centre by 0.1 eV, or by 0.3 for an early metal's d and 0.7 for a metal's p."}, "notes": ["Our DFT code projects the states on free atoms' orbitals, made orthogonal by Löwdin's method, and our own script averages over energy, so counts and shares are approximate.", "A shell's centre is the mean energy of the middle 80% of its filled states, over all its element's atoms, and its marks are the means around their 10% and 90% points. Its count includes its share of the bonds, so a formally empty shell has one too.", "What a shell has below the lowest energy that is counted, as in the 2s bands of N, O and F, is left out, so its count can be short.", "Energies are from the valence-band top, and states are counted down to −12 eV, or −17 for Pb 6s and Te 5s. A shell may have gaps between its marks, so its centre is a mean and needn't be a level. Weight in a distant band can pull a mark far out, and the centre too.", "In reality the 5f states of U are much changed by spin–orbit coupling and by correlation, which are left out, so their figures are only a rough guide.", "The shares of the highest filled and the lowest empty state are means over any states that are degenerate with them. Those within 0.3 eV can differ, since a flatter band nearby can outweigh that state.", "The rest of the states lies in shells that aren't named, such as most elements' outer s, or in no orbital, as between the atoms. Most metals' empty p shells aren't projected on, so their neighbours' counts and shares take in part of that weight.", "The d shell of U is wide enough to take in part of the neighbours' states, so its weight in the filled states can be too high.", "These states are calculated without spin–orbit coupling, which would split Pb 6p and Te 5p.", "The remaining notes are on the crystal's structure and ground state.", "Where empty 5f levels set the gap, that in r²SCAN+rVV10 can be far narrower than a hybrid functional's, and we haven't tested it against measurement.", "With spin–orbit coupling a gap in r²SCAN+rVV10 is usually too narrow, so it needn't be nearer the real one than the gap without."], "caution": "The crystal's structure or ground state is in some doubt; see the notes after the results.", "structure": {"cell": {"a": 7.707, "b": 7.021, "c": 13.679, "beta": 94.07}, "sites": [["Pb", "4e", 0.0635, 0.1342, 0.3219], ["U", "4e", 0.4503, 0.6531, 0.6911], ["Te", "4e", 0.1479, 0.6854, 0.4529], ["Te", "4e", 0.3143, 0.1621, 0.574], ["O", "4e", 0.0227, 0.1754, 0.9557], ["O", "4e", 0.1112, 0.1506, 0.6407], ["O", "4e", 0.2103, 0.5497, 0.9655], ["O", "4e", 0.2302, 0.6697, 0.7383], ["O", "4e", 0.3345, 0.6103, 0.5421], ["O", "4e", 0.3286, 0.1435, 0.8513], ["O", "4e", 0.4294, 0.169, 0.1799], ["O", "4e", 0.4348, 0.5308, 0.1501]], "relaxed_in": "r²SCAN+rVV10", "starting_structure": "a measured one from the Crystallography Open Database"}, "values": {"filled_shells": {"Pb 6s": {"electrons_per_atom": 1.9, "centre_eV": -4.97, "lower_mark_eV": -7.3, "upper_mark_eV": -0.3}, "Pb 6p": {"electrons_per_atom": 0.9, "centre_eV": -2.99, "lower_mark_eV": -5.1, "upper_mark_eV": -0.8}, "U 6d": {"electrons_per_atom": 1.7, "centre_eV": -3.65, "lower_mark_eV": -5.5, "upper_mark_eV": -2.0}, "U 5f": {"electrons_per_atom": 2.5, "centre_eV": -2.0, "lower_mark_eV": -3.7, "upper_mark_eV": -0.5}, "Te 5s": {"electrons_per_atom": 1.4, "centre_eV": -7.83, "lower_mark_eV": -10.4, "upper_mark_eV": -0.6}, "Te 5p": {"electrons_per_atom": 1.9, "centre_eV": -3.96, "lower_mark_eV": -5.9, "upper_mark_eV": -0.7}, "O 2p": {"electrons_per_atom": 4.8, "centre_eV": -2.46, "lower_mark_eV": -5.3, "upper_mark_eV": -0.6}}, "shares_within_0.3_eV_of_the_valence_band_top_percent": {"O 2p": 67, "Pb 6s": 7, "Te 5p": 7, "U 5f": 6, "Te 5s": 6, "Pb 6p": 1, "the rest": 4}, "shares_within_0.3_eV_of_the_conduction_band_bottom_percent": {"U 5f": 97, "O 2p": 2, "the rest": 1}, "shares_of_the_highest_filled_state_percent": {"O 2p": 62, "Te 5s": 12, "Te 5p": 11, "Pb 6s": 4, "U 5f": 3, "Pb 6p": 2, "U 6d": 1, "the rest": 4}, "shares_of_the_lowest_empty_state_percent": {"U 5f": 99, "O 2p": 1}}, "ground_state": {"method": "r²SCAN+rVV10", "program": "our DFT code", "energy_above_hull_meV_per_atom": 0, "magnetic_order": "none"}, "notes_on_the_results": {"notes": ["The remaining notes are on the crystal's structure and ground state.", "The ground state's band edges weren't searched for again with spin–orbit coupling, so its gap with that may be too wide."]}, "run_times": {"this_property": ["Our DFT code, r²SCAN+rVV10 single point with density of states (48 atoms, 48 k-points, 256-point k-mesh for the density of states): 4.6 min on 16 vCPUs (AMD EPYC)."]}}